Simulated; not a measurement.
{"formula": "BaCaMgP2", "space_group": "Cmc2_1", "property": "Seebeck coefficient against doping and temperature", "of": {"carriers": "holes"}, "method": {"name": "Boltzmann equation at a constant relaxation time, on HSE06's bands with spin–orbit coupling, as our own script fitted them to its levels and r²SCAN's", "program": "The DFT code and BoltzTraP2 26.3.1", "known_error": "In our only tests with gaps over 1 eV in r²SCAN, on three oxides and TiCoSb, whose gaps reach 2.2 eV, it fell short of all 14 measured coefficients, typically by a third. Our checks add no k-points between the lines that a note describes, so a value can occasionally be off by several times what they show, above all where many bands cross near an edge, as in a supercell."}, "notes": ["Each mass is that of one parabolic band with as many holes and the same conductivity or Seebeck coefficient.", "The values without an axis are for grains of all orientations side by side.", "While one sign of carrier conducts, the coefficient depends on how the relaxation time changes with energy, and not on its length. The second set of values has scattering in proportion to the density of states, which in doped crystals missed measurements by more, nearly always falling short, and sometimes had the wrong sign.", "Doping only moves the Fermi level in the static crystal's bands, which is crude at 10²¹ per cm³. Phonon drag and polarons are left out, and whether the crystal can be so doped or so heated isn't calculated."], "caution": "The crystal's structure or ground state is in some doubt; see the notes after the results.", "values": {"net_doping_per_cm3": [1e+18, 1e+19, 1e+20, 1e+21], "seebeck_coefficient_microvolt_per_K": {"300 K": [435, 243, 98, 28], "600 K": [547, 352, 176, 64], "900 K": [617, 420, 234, 96]}, "seebeck_coefficient_with_scattering_by_density_of_states_microvolt_per_K": {"300 K": [374, 184, 36, -5], "600 K": [468, 272, 99, 10], "900 K": [530, 334, 150, 26]}, "seebeck_coefficient_by_axis_microvolt_per_K": {"a": {"300 K": [450, 258, 107, 48], "600 K": [566, 370, 194, 97], "900 K": [647, 452, 266, 137]}, "b": {"300 K": [418, 225, 63, 97], "600 K": [506, 310, 132, 157], "900 K": [598, 403, 229, 185]}, "c": {"300 K": [435, 244, 101, 18], "600 K": [549, 354, 178, 43], "900 K": [612, 414, 226, 67]}}, "conductivity_over_relaxation_time_1e18_per_ohm_m_s": {"300 K": [0.056, 0.54, 4.5, 26], "600 K": [0.045, 0.44, 4.0, 26], "900 K": [0.037, 0.37, 3.4, 24]}, "conductivity_over_relaxation_time_by_axis_1e18_per_ohm_m_s": {"a": {"300 K": [0.023, 0.23, 2.2, 17], "600 K": [0.021, 0.21, 2.0, 18], "900 K": [0.02, 0.2, 1.9, 18]}, "b": {"300 K": [0.023, 0.22, 1.5, 4.1], "600 K": [0.015, 0.14, 1.1, 5.8], "900 K": [0.01, 0.1, 0.88, 7.2]}, "c": {"300 K": [0.12, 1.2, 9.9, 57], "600 K": [0.098, 0.97, 8.8, 53], "900 K": [0.081, 0.8, 7.5, 48]}}, "undoped_seebeck_coefficient_microvolt_per_K": {"600 K": -283, "900 K": -234}, "undoped_seebeck_coefficient_with_scattering_by_density_of_states_microvolt_per_K": {"600 K": -627, "900 K": -484}, "undoped_seebeck_coefficient_by_axis_microvolt_per_K": {"a": {"600 K": -994, "900 K": -699}, "b": {"600 K": -411, "900 K": -346}, "c": {"600 K": 656, "900 K": 422}}, "undoped_conductivity_over_relaxation_time_1e18_per_ohm_m_s": {"600 K": 6.5e-06, "900 K": 0.001}, "undoped_conductivity_over_relaxation_time_by_axis_1e18_per_ohm_m_s": {"a": {"600 K": 9.5e-06, "900 K": 0.0016}, "b": {"600 K": 2.4e-06, "900 K": 0.00035}, "c": {"600 K": 7.5e-06, "900 K": 0.0012}}, "undoped_carriers_of_each_sign_per_cm3": {"600 K": 56000000000000.0, "900 K": 1e+16}, "fermi_level_below_the_valence_band_top_eV": {"300 K": [-0.07, 0.0, 0.1, 0.34], "600 K": [-0.2, -0.08, 0.07, 0.32], "900 K": [-0.36, -0.18, 0.01, 0.3]}, "conductivity_mass_in_electron_masses": {"300 K": [0.51, 0.52, 0.62, 1.1], "600 K": [0.63, 0.64, 0.71, 1.1], "900 K": [0.76, 0.77, 0.82, 1.2]}, "seebeck_mass_in_electron_masses": {"300 K": [0.63, 0.64, 0.75, 0.94], "600 K": [0.76, 0.77, 0.84, 1.1], "900 K": [0.87, 0.87, 0.92, 1.1]}, "highest_power_factor_over_relaxation_time_1e10_W_per_m_K2_s": {"300 K": 4.5, "600 K": 13, "900 K": 23}, "doping_at_that_power_factor_per_cm3": {"300 K": 2e+20, "600 K": 2e+20, "900 K": 4e+20}, "seebeck_coefficient_at_that_power_factor_microvolt_per_K": {"300 K": 71, "600 K": 129, "900 K": 137}, "with_a_coefficient_of_at_least_100_microvolt_per_K": {"highest_power_factor_over_relaxation_time_1e10_W_per_m_K2_s": {"300 K": 4.3}, "doping_at_that_power_factor_per_cm3": {"300 K": 9e+19}, "seebeck_coefficient_at_that_power_factor_microvolt_per_K": {"300 K": 101}}, "gap_of_these_bands_eV": 1.38}, "structure": {"cell": {"a": 4.34, "b": 17.305, "c": 6.976}, "sites": [["Ba", "4a", 0, 0.1988, 0], ["Ca", "4a", 0, 0.0271, 0.2953], ["Mg", "4a", 0, 0.4078, 0.131], ["P", "4a", 0, 0.1617, 0.5381], ["P", "4a", 0, 0.4469, 0.5028]], "relaxed_in": "r²SCAN+rVV10", "starting_structure": "a calculated one from the Open Quantum Materials Database"}, "ground_state": {"method": "r²SCAN+rVV10", "program": "dft", "energy_above_hull_meV_per_atom": 0, "magnetic_order": "none"}, "notes_on_the_results": {"notes": ["The bands are r²SCAN's, corrected by a fit to HSE06's own levels at 42 k-points. Near the edges the fit misses a point that is left out of it by about 6 meV, on average.", "The bands have a gap of 1.38 eV, against a gap of 1.07 eV in r²SCAN with spin–orbit coupling.", "Within 0.3 eV of their top, the valence bands have maxima at Γ (one valley).", "The sums count the calculated bands' states within 1.2 eV of the band edges, with BoltzTraP2's limit on the Fermi function's argument (fd._FD_XMAX) set to 60. For the second set, our script finds the mean squared velocity at each energy in bins of 0.005 meV, on up to eight randomly shifted k-meshes.", "BoltzTraP2 interpolated the bands from 364 k-points that symmetry leaves distinct, and misses further points near the edges by about 1 meV. The crystal's lattice planes lie up to 8.7 Å apart, so each k-point near a band edge was put on a line of 12 across the zone, at right angles to those planes. As a check, the sums were repeated with lines of half as many, and with a Fourier series that is smoother from one line to the next, each time with other random shifts. That changes the given tables of Seebeck coefficients and conductivities by 1% or less, with a coefficient's size taken as at least 86 μV/K and at most 500.", "The undoped values hang on the gap, and the coefficient above all on the assumption that electrons and holes have the same relaxation time. At 600 and 900 K they hold only for a perfect crystal, since a real one's defects can outnumber so few carriers. At 300 K so few carriers cross the gap that they aren't given.", "The highest power factor is sought among the dopings of 10¹⁷ to 10²¹ per cm³ that give the coefficient the carriers' own sign, and leave the Fermi level within 0.5 eV of the gap. At 300 K its coefficient is under 100 μV/K in size, so the carriers' own conduction of heat would leave a poor thermoelectric.", "The remaining notes are on the crystal's structure and ground state.", "At its size, the gap in r²SCAN+rVV10 is typically 20 to 40% too narrow, by our tests, and can be under half the real one."]}, "run_times": {"this_property": ["r²SCAN single point, 2 runs (10 atoms): 8 s (40 k-points) and 17 s (162 k-points) on 4 vCPUs (AMD EPYC).", "r²SCAN single point with band energies, 2 runs (10 atoms, 40 k-points): 10 s (bands at 8 k-points) and 21 s (bands at 63 k-points) on 4 vCPUs (AMD EPYC).", "r²SCAN+SOC single point with band energies, 5 runs (10 atoms, 40 k-points): from 10 s (bands at 12 k-points) to 31 s (bands at 94 k-points) on 16 vCPUs (AMD EPYC), summing to 1.7 min.", "Gaussian-process model of a hybrid's correction to the bands, 3 runs: 1 to 2 s each on 4 vCPUs (AMD EPYC), summing to 5 s.", "HSE06+SOC single point with band energies, 2 runs (10 atoms, 36 k-points, light settings): 2.0 min (bands at 12 k-points) and 2.9 min (bands at 18 k-points) on 16 vCPUs (AMD EPYC).", "r²SCAN+SOC single point with band energies (10 atoms, 40 k-points, bands at 164 k-points): 1.9 min on 16 vCPUs (Intel Xeon).", "BoltzTraP2, band interpolation and Boltzmann transport, 3 runs (10 atoms, 16 bands): from 15 s to 15 s (both of those: 364 irreducible k-points) on 4 vCPUs (AMD EPYC), summing to 45 s.", "BoltzTraP2, band interpolation and search for valleys (10 atoms, 16 bands, 206 irreducible k-points): 4 s on 4 vCPUs (AMD EPYC).", "Together these used 2.4 vCPU-hours."]}}